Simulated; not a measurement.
{"formula": "K8Br5Cl3", "space_group": "R-3m", "property": "electric field gradients and quadrupole couplings", "method": {"name": "r²SCAN+rVV10", "program": "dft", "known_error": "In our tests on 74 crystals, 83 quadrupole couplings of various elements lay typically 10% from the measured ones, and within 25% four times in five, though small ones can be far off."}, "notes": ["The gradients are for atoms at rest. Vzz is the tensor's principal value of largest size. A coupling is the size of eQVzz/h, for the isotope's tabulated quadrupole moment Q (Stone, IAEA, INDC(NDS)-0833, 2021). A site's number counts its element's sites in the structure's order.", "The remaining notes are on the crystal's structure and ground state.", "The gap of a halide in r²SCAN+rVV10 is typically 25 to 35% too narrow, by our tests."], "caution": "Some of these results are doubtful; see the notes after them.", "values": {"sites": {"K1": {"Vzz_1e21_V_per_m2": 0.033, "asymmetry": 0.0, "isotope": "39K", "quadrupole_coupling_size_MHz": 0.048, "highest_NQR_line_MHz": 0.024}, "K2": {"Vzz_1e21_V_per_m2": -0.167, "asymmetry": 0.21, "isotope": "39K", "quadrupole_coupling_size_MHz": 0.244, "highest_NQR_line_MHz": 0.123}, "Br1": {"Vzz_1e21_V_per_m2": -1.19, "asymmetry": 0.0, "isotope": "79Br", "quadrupole_coupling_size_MHz": 8.86, "highest_NQR_line_MHz": 4.43}, "Br2": {"Vzz_1e21_V_per_m2": 1.25, "asymmetry": 0.0, "isotope": "79Br", "quadrupole_coupling_size_MHz": 9.31, "highest_NQR_line_MHz": 4.65}, "Br3": {"Vzz_1e21_V_per_m2": 0.91, "asymmetry": 0.94, "isotope": "79Br", "quadrupole_coupling_size_MHz": 6.79, "highest_NQR_line_MHz": 3.87}, "Cl": {"Vzz_1e21_V_per_m2": 0.38, "asymmetry": 0.93, "Vzz_axis": "at 43° to its shortest bond (to K)", "isotope": "35Cl", "quadrupole_coupling_size_MHz": 0.757, "highest_NQR_line_MHz": 0.43}}}, "structure": {"cell": {"a": 9.088, "c": 22.271}, "sites": [["K", "6c", 0, 0, 0.254], ["K", "18h", 0.1639, 0.8361, 0.5861], ["Br", "3a", 0, 0, 0], ["Br", "3b", 0, 0, 0.5], ["Br", "9d", 0.5, 0, 0.5], ["Cl", "9e", 0.5, 0, 0]], "relaxed_in": "r²SCAN+rVV10", "starting_structure": "a calculated one from the Alexandria database"}, "ground_state": {"method": "r²SCAN+rVV10", "program": "dft", "energy_above_hull_meV_per_atom": 4, "magnetic_order": "none"}, "notes_on_the_results": {"notes": ["By Löwdin's projections, Cl's p orbital along the axis of Vzz holds 1.93 electrons, and the two across it 1.94 each on average. These counts move charge from anions to cations, so they compare only between sites with like neighbours, and to about 0.03 electron. In our tests an imbalance of under 0.2 electron followed the gradient poorly.", "Where the asymmetry is near 1, Vzz's sign and axis say little."]}, "run_times": {"this_property": ["r²SCAN+rVV10 single point with electric field gradients (16 atoms, 4×4×4 k-mesh): 27 s on 4 vCPUs (Intel Xeon).", "r²SCAN+rVV10 single point (16 atoms, 4×4×4 k-mesh): 25 s on 4 vCPUs (Intel Xeon).", "Together these used 3.5 vCPU-minutes."]}}